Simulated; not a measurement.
{"material": "amorphous Mg₀.₆Sc₀.₄O₁.₂ on monolayer MoTe₂", "family": "amorphous insulators on monolayer channels", "design": {"channel": "MoTe2", "host": "Mg", "guest": "Sc", "share": 0.4, "nitrogen": 0}, "what": "one periodic stack of amorphous Mg₀.₆Sc₀.₄O₁.₂ and monolayer MoTe₂, with two interfaces", "formula": "Mg45Mo12Sc30H8O94Te24", "method": "A stack is periodic, with one perfect trigonal prismatic sheet of 12 formula units between the two faces of a film of the insulator. The film was melted and quenched alone by the learned potential PET-MAD, with every mass set to 25 u, and four hydrogens on each face, which extra anions balance (two H₂O in an oxide). Restraints kept it within 21 Å, the anions apart, and each hydrogen on an anion near its face. That potential, with D3's dispersion, laid the sheet on the film and set the stack's height. Then r²SCAN+rVV10 relaxed its atoms for up to about eight steps at Γ, and r²SCAN at one other k-point lined up the sheet and the film's middle by the potentials at their atoms. The insulator's edges are medians over 6 cells of the glass alone, which PET-MAD quenched and r²SCAN relaxed. They are from PBE0 with 1/ε∞ of exact exchange, in one snapshot of PET-MAD's zero-point and 300 K vibrations. The sheet is cut from the 2H crystal, as r²SCAN+rVV10 relaxes that. Its edges are the free sheet's in HSE06, each moved as spin–orbit coupling moves r²SCAN's. The code is our DFT code, but for the crystal, the spin–orbit shifts and the glass's ε∞, which are VASP's.", "check_against_measurements": {"summary": "This method failed its check, against 20 barriers for holes by photoemission on MoS₂ and WS₂ of one or more layers. A change of insulator was 1.31 eV off (root mean square), where 0.5 was allowed and predicting no change gives 1.28. The values were 1.0 eV off, and the worst, one each of TiO₂ and ZnO, 2.5 eV. Three changes of channel on silica were 0.95 eV off, against 0.57. Six conduction edges by internal photoemission were from 0.4 eV too low to 1.4 eV too high. These figures are from before hydrogen was tethered to the anions in the melt. The channel's gap, which the barrier for electrons subtracts, is unchecked, as are the density, the permittivity and the bonds.", "properties": {}}, "caveats": ["The barriers rest on the dipoles of the film's faces, which the potential and the assumed amount of hydrogen set, and the standard errors leave that out. The potential feels no long-range field, and nothing keeps a film unpolarised. So a stack's barriers are for the film's middle, between faces whose own can differ by 2 eV. An insulator that is grown on a sheet may meet it quite differently, and its screening of the sheet's gap isn't included.", "A stack has a gap if r²SCAN gives it over 0.3 eV at its one k-point. The others are averaged in, and the mean is unsound if they are the majority.", "By our own rule, a cell is partly crystallised if its cations' strongest Bragg peak is over half a perfect crystal's. Glassy ones have 0.15 to 0.4 of it, and some lie between.", "The hybrid's gaps of these glasses can miss those of real films by about 2 eV either way. Silica's is 9.9 eV against a measured 8.9 (Afanas'ev and Stesmans, 2000).", "The quick quench leaves defects in some films, such as molecules of water, or silicon with under four anions."], "this_stack": {"electron_barrier_ev": 2.573, "hole_barrier_ev": 1.924, "r2scan_gap_at_one_k_point_ev": 1.493}, "mean_of_all_stacks": {"electron_barrier_ev": 2.677, "hole_barrier_ev": 1.82, "percent_with_a_gap": 100.0}, "partly_crystallised": false, "strongest_bragg_peak_of_the_cations": 0.264, "closest_pair_across_without_hydrogen": {"atoms": "Te–O", "angstrom": 3.22}, "hydrogens_on_no_anion": 0, "oxygens_with_two_or_more_hydrogens": 0, "quench_ps": 15.3, "structure_from_learned_potential": {"lattice_angstrom": [[12.271, 0.0, 0.0], [-6.135, 10.627, 0.0], [0.0, 0.0, 24.55]], "sites_fractional": [["Mo", 0.1528, 0.6375, 0.0764], ["Te", 0.8198, 0.3026, 0.0035], ["Te", 0.8204, 0.3049, 0.1447], ["Mo", 0.3202, 0.9713, 0.0766], ["Te", 0.9873, 0.6389, 0.0034], ["Te", 0.9862, 0.6371, 0.1495], ["Mo", 0.1543, 0.1365, 0.0751], ["Te", 0.8209, 0.8043, 0.0019], ["Te", 0.8176, 0.8028, 0.1488], ["Mo", 0.3172, 0.4689, 0.0743], ["Te", 0.9869, 0.1366, 0.0016], ["Te", 0.9882, 0.135, 0.1469], ["Mo", 0.4877, 0.8067, 0.0748], ["Te", 0.1524, 0.4721, 0.0015], ["Te", 0.1539, 0.4703, 0.1485], ["Mo", 0.4872, 0.3046, 0.0755], ["Te", 0.1521, 0.9678, 0.003], ["Te", 0.1541, 0.9715, 0.1496], ["Mo", 0.654, 0.6367, 0.0747], ["Te", 0.3182, 0.302, 0.0022], ["Te", 0.3206, 0.3051, 0.148], ["Mo", 0.8185, 0.97, 0.0749], ["Te", 0.486, 0.6372, 0.0017], ["Te", 0.4843, 0.6359, 0.1452], ["Mo", 0.6504, 0.1343, 0.0749], ["Te", 0.3185, 0.8036, 0.0032], ["Te", 0.3211, 0.8045, 0.1492], ["Mo", 0.819, 0.4732, 0.0754], ["Te", 0.4852, 0.1365, 0.0018], ["Te", 0.4878, 0.1388, 0.1492], ["Mo", 0.9862, 0.804, 0.0768], ["Te", 0.6536, 0.4707, 0.0014], ["Te", 0.6527, 0.4711, 0.1492], ["Mo", 0.9896, 0.304, 0.0747], ["Te", 0.6532, 0.9705, 0.0007], ["Te", 0.6539, 0.9716, 0.1491], ["O", 0.704, 0.9827, 0.7116], ["Sc", 0.3174, 0.3413, 0.5877], ["Mg", 0.0397, 0.7034, 0.3223], ["Sc", 0.7629, 0.4409, 0.7249], ["Sc", 0.4909, 0.9279, 0.3565], ["Sc", 0.262, 0.0001, 0.6848], ["O", 0.2609, 0.1755, 0.5358], ["O", 0.5816, 0.491, 0.4137], ["O", 0.6218, 0.1117, 0.6147], ["Mg", 0.9929, 0.1256, 0.2913], ["Mg", 0.591, 0.7066, 0.8006], ["Sc", 0.7647, 0.6291, 0.3902], ["O", 0.0651, 0.2626, 0.3465], ["Mg", 0.3473, 0.8112, 0.735], ["O", 0.7497, 0.4035, 0.6374], ["Mg", 0.8146, 0.5655, 0.8455], ["Sc", 0.0932, 0.3384, 0.82], ["O", 0.8948, 0.1961, 0.7989], ["Mg", 0.0506, 0.0012, 0.7245], ["O", 0.1995, 0.3031, 0.4358], ["Mg", 0.2953, 0.1871, 0.8463], ["O", 0.9346, 0.9216, 0.7852], ["O", 0.3544, 0.8121, 0.4486], ["Sc", 0.8525, 0.9001, 0.4716], ["O", 0.2637, 0.4856, 0.5722], ["O", 0.9806, 0.5632, 0.4836], ["O", 0.9598, 0.7099, 0.815], ["Mg", 0.7647, 0.6866, 0.6624], ["Mg", 0.0709, 0.8928, 0.8179], ["Sc", 0.1755, 0.7777, 0.6125], ["O", 0.396, 0.6285, 0.686], ["Mg", 0.2716, 0.9008, 0.8882], ["Sc", 0.9345, 0.3821, 0.4964], ["O", 0.6303, 0.9149, 0.4054], ["Mg", 0.2706, 0.0917, 0.3133], ["Mg", 0.8787, 0.2652, 0.7306], ["Mg", 0.9537, 0.3316, 0.3318], ["Sc", 0.6595, 0.3706, 0.4526], ["O", 0.1909, 0.6661, 0.7615], ["O", 0.1538, 0.3987, 0.7429], ["Mg", 0.4387, 0.1468, 0.4043], ["O", 0.0538, 0.308, 0.5104], ["Sc", 0.75, 0.7277, 0.2868], ["O", 0.8547, 0.6327, 0.714], ["O", 0.8237, 0.4474, 0.8931], ["Sc", 0.3989, 0.2752, 0.708], ["Sc", 0.1749, 0.6982, 0.4919], ["O", 0.432, 0.235, 0.2756], ["Sc", 0.4938, 0.6426, 0.3526], ["O", 0.7424, 0.2538, 0.493], ["Mg", 0.3403, 0.443, 0.8564], ["Mg", 0.8788, 0.6369, 0.5091], ["O", 0.5551, 0.9536, 0.5193], ["Mg", 0.7699, 0.4329, 0.3262], ["O", 0.1757, 0.5481, 0.4537], ["O", 0.1359, 0.925, 0.6222], ["O", 0.6878, 0.893, 0.8263], ["Sc", 0.7313, 0.1294, 0.4248], ["Sc", 0.8305, 0.0147, 0.6538], ["O", 0.871, 0.9371, 0.294], ["Mg", 0.3618, 0.6475, 0.6112], ["O", 0.3902, 0.8514, 0.8665], ["O", 0.6928, 0.6183, 0.8267], ["O", 0.4476, 0.1446, 0.6922], ["O", 0.643, 0.1436, 0.8358], ["O", 0.2152, 0.1377, 0.7044], ["O", 0.1331, 0.7089, 0.3897], ["O", 0.6876, 0.4992, 0.511], ["O", 0.3348, 0.8784, 0.6609], ["O", 0.8245, 0.8589, 0.6254], ["Mg", 0.7156, 0.0992, 0.5398], ["Mg", 0.5619, 0.7902, 0.7008], ["Sc", 0.8121, 0.3113, 0.8359], ["Mg", 0.8227, 0.7333, 0.7733], ["O", 0.29, 0.7382, 0.5657], ["O", 0.9389, 0.9976, 0.4034], ["O", 0.6695, 0.7183, 0.7245], ["O", 0.3688, 0.0119, 0.5538], ["O", 0.8398, 0.0818, 0.4795], ["O", 0.9237, 0.2284, 0.2579], ["O", 0.3415, 0.3798, 0.6678], ["O", 0.137, 0.7247, 0.884], ["Sc", 0.4614, 0.9256, 0.5908], ["Mg", 0.825, 0.2849, 0.6205], ["O", 0.6055, 0.5997, 0.6182], ["O", 0.4422, 0.6242, 0.4417], ["O", 0.9136, 0.4312, 0.7628], ["Sc", 0.0085, 0.2087, 0.4224], ["O", 0.3915, 0.464, 0.3332], ["O", 0.9495, 0.4251, 0.5745], ["Mg", 0.0407, 0.6994, 0.7423], ["O", 0.58, 0.4324, 0.7181], ["O", 0.976, 0.3427, 0.667], ["O", 0.8066, 0.4932, 0.404], ["O", 0.2174, 0.0094, 0.8598], ["O", 0.4791, 0.9907, 0.7582], ["O", 0.854, 0.7425, 0.4548], ["Mg", 0.0832, 0.3871, 0.5979], ["O", 0.6932, 0.7447, 0.3622], ["Mg", 0.1438, 0.2646, 0.6901], ["O", 0.9276, 0.3271, 0.4144], ["Mg", 0.4324, 0.1938, 0.5458], ["O", 0.1342, 0.9133, 0.3285], ["O", 0.6968, 0.2333, 0.7182], ["O", 0.4012, 0.4232, 0.5101], ["O", 0.4917, 0.3134, 0.6031], ["O", 0.7294, 0.283, 0.2751], ["Sc", 0.5598, 0.5641, 0.4818], ["Mg", 0.5023, 0.5425, 0.6882], ["Mg", 0.3189, 0.5649, 0.7596], ["O", 0.1321, 0.892, 0.7395], ["O", 0.2721, 0.998, 0.4529], ["Mg", 0.7733, 0.9412, 0.359], ["O", 0.466, 0.7661, 0.774], ["Sc", 0.5331, 0.1631, 0.297], ["Sc", 0.5444, 0.9337, 0.8236], ["O", 0.4466, 0.5211, 0.7899], ["Mg", 0.9182, 0.5438, 0.6182], ["Mg", 0.2453, 0.6802, 0.8413], ["O", 0.6761, 0.5285, 0.3075], ["O", 0.4484, 0.3723, 0.8794], ["Mg", 0.5965, 0.0558, 0.6948], ["O", 0.9615, 0.5017, 0.3224], ["O", 0.6562, 0.7676, 0.5063], ["O", 0.0716, 0.6334, 0.6619], ["Sc", 0.5289, 0.8105, 0.4673], ["O", 0.9939, 0.9713, 0.5287], ["Mg", 0.6542, 0.4783, 0.5902], ["Sc", 0.1914, 0.9861, 0.5257], ["Mg", 0.586, 0.2463, 0.6435], ["O", 0.9659, 0.096, 0.706], ["O", 0.2399, 0.5202, 0.8427], ["Mg", 0.3296, 0.262, 0.4601], ["O", 0.8076, 0.1227, 0.3516], ["O", 0.9762, 0.3518, 0.8794], ["Mg", 0.2256, 0.8943, 0.388], ["O", 0.5974, 0.2859, 0.362], ["O", 0.1687, 0.1634, 0.2823], ["O", 0.8936, 0.7244, 0.3288], ["Sc", 0.5016, 0.3834, 0.3348], ["Mg", 0.4253, 0.9837, 0.4798], ["Sc", 0.0053, 0.1452, 0.5485], ["O", 0.8622, 0.6584, 0.5905], ["O", 0.1217, 0.2436, 0.608], ["Mg", 0.2394, 0.3069, 0.3541], ["Mg", 0.9853, 0.5305, 0.4037], ["Mg", 0.9641, 0.845, 0.5891], ["Mg", 0.0765, 0.5015, 0.7161], ["Mg", 0.6534, 0.7642, 0.5862], ["O", 0.3833, 0.0192, 0.3425], ["O", 0.338, 0.2242, 0.3777], ["O", 0.853, 0.1311, 0.5912], ["O", 0.4257, 0.2443, 0.7892], ["Sc", 0.5565, 0.4429, 0.8028], ["O", 0.5726, 0.0169, 0.2888], ["Mg", 0.273, 0.6688, 0.3966], ["O", 0.5418, 0.8211, 0.6185], ["O", 0.1982, 0.2713, 0.8435], ["O", 0.0986, 0.7884, 0.5347], ["O", 0.5474, 0.0698, 0.4192], ["O", 0.4031, 0.7388, 0.3436], ["Sc", 0.8313, 0.0112, 0.782], ["Sc", 0.2515, 0.4545, 0.4864], ["Sc", 0.55, 0.1791, 0.7779], ["Mg", 0.7465, 0.124, 0.2783], ["Mg", 0.9804, 0.9056, 0.3466], ["O", 0.484, 0.2422, 0.4723], ["O", 0.5758, 0.7053, 0.2728], ["O", 0.6938, 0.3872, 0.8041], ["H", 0.5169, 0.6861, 0.2436], ["H", 0.9569, 0.2768, 0.2253], ["H", 0.2159, 0.2075, 0.2504], ["H", 0.7634, 0.3176, 0.2396], ["H", 0.0611, 0.7054, 0.8633], ["H", 0.022, 0.4287, 0.8996], ["H", 0.4978, 0.3864, 0.9118], ["H", 0.8895, 0.4776, 0.9198]]}, "structure_after_r2scan": {"lattice_angstrom": [[12.271, 0.0, 0.0], [-6.135, 10.627, 0.0], [0.0, 0.0, 24.55]], "sites_fractional": [["Mo", 0.1289, 0.5701, 0.0753], ["Te", 0.7945, 0.2393, 0.0015], ["Te", 0.7926, 0.2364, 0.1412], ["Mo", 0.2946, 0.9091, 0.0748], ["Te", 0.9677, 0.5778, 0.0034], ["Te", 0.9629, 0.572, 0.1492], ["Mo", 0.1251, 0.0682, 0.074], ["Te", 0.7966, 0.7393, 0.0033], ["Te", 0.7942, 0.7403, 0.1467], ["Mo", 0.2946, 0.4078, 0.0728], ["Te", 0.9622, 0.0722, 0.9988], ["Te", 0.9628, 0.0737, 0.1471], ["Mo", 0.468, 0.7418, 0.0743], ["Te", 0.1302, 0.4079, 0.9989], ["Te", 0.1309, 0.4053, 0.1473], ["Mo", 0.4666, 0.24, 0.074], ["Te", 0.1269, 0.9046, 0.0011], ["Te", 0.1303, 0.9083, 0.1498], ["Mo", 0.6255, 0.568, 0.0747], ["Te", 0.2944, 0.2368, 0.0018], ["Te", 0.2962, 0.2395, 0.145], ["Mo", 0.7945, 0.9108, 0.074], ["Te", 0.4634, 0.574, 0.0002], ["Te", 0.4597, 0.5702, 0.1464], ["Mo", 0.6216, 0.0646, 0.0722], ["Te", 0.297, 0.7392, 0.0028], ["Te", 0.2982, 0.7411, 0.1472], ["Mo", 0.7946, 0.4114, 0.0738], ["Te", 0.4595, 0.0719, 0.9992], ["Te", 0.4632, 0.0733, 0.1479], ["Mo", 0.967, 0.7414, 0.0764], ["Te", 0.6295, 0.4069, 0.0], ["Te", 0.6281, 0.4052, 0.1492], ["Mo", 0.9679, 0.2401, 0.0724], ["Te", 0.6289, 0.9048, 0.9981], ["Te", 0.6291, 0.9077, 0.1487], ["O", 0.7049, 0.9959, 0.7133], ["Sc", 0.3226, 0.3545, 0.5883], ["Mg", 0.0496, 0.7177, 0.3245], ["Sc", 0.7638, 0.4542, 0.7253], ["Sc", 0.5001, 0.9419, 0.356], ["Sc", 0.2643, 0.0122, 0.6858], ["O", 0.2669, 0.1899, 0.5353], ["O", 0.5887, 0.5047, 0.4121], ["O", 0.6251, 0.1264, 0.6155], ["Mg", 0.0028, 0.1379, 0.2916], ["Mg", 0.5925, 0.7194, 0.8019], ["Sc", 0.7719, 0.6433, 0.3898], ["O", 0.0751, 0.2774, 0.3457], ["Mg", 0.3478, 0.8227, 0.735], ["O", 0.7529, 0.4176, 0.6387], ["Mg", 0.8159, 0.5758, 0.8476], ["Sc", 0.0936, 0.3529, 0.8215], ["O", 0.8975, 0.2103, 0.8006], ["Mg", 0.0498, 0.0121, 0.7243], ["O", 0.2058, 0.3157, 0.4356], ["Mg", 0.2946, 0.1994, 0.849], ["O", 0.9354, 0.9336, 0.7859], ["O", 0.3656, 0.8293, 0.4469], ["Sc", 0.8575, 0.9141, 0.4716], ["O", 0.2671, 0.4976, 0.5731], ["O", 0.9879, 0.5769, 0.4839], ["O", 0.9613, 0.7217, 0.8177], ["Mg", 0.7686, 0.7014, 0.6636], ["Mg", 0.0711, 0.9055, 0.819], ["Sc", 0.1801, 0.7911, 0.6118], ["O", 0.3982, 0.6419, 0.6865], ["Mg", 0.2731, 0.9134, 0.8891], ["Sc", 0.9408, 0.3955, 0.4967], ["O", 0.6406, 0.931, 0.4051], ["Mg", 0.2811, 0.1052, 0.3136], ["Mg", 0.881, 0.278, 0.7316], ["Mg", 0.9651, 0.3477, 0.3309], ["Sc", 0.6673, 0.3852, 0.4524], ["O", 0.1927, 0.6787, 0.7628], ["O", 0.1552, 0.4113, 0.7447], ["Mg", 0.4476, 0.1616, 0.4042], ["O", 0.0597, 0.3209, 0.5107], ["Sc", 0.7591, 0.7405, 0.2861], ["O", 0.8567, 0.646, 0.7157], ["O", 0.8082, 0.4468, 0.8947], ["Sc", 0.3969, 0.287, 0.7105], ["Sc", 0.1809, 0.7147, 0.49], ["O", 0.4424, 0.2472, 0.2743], ["Sc", 0.5027, 0.6572, 0.3509], ["O", 0.749, 0.2676, 0.4913], ["Mg", 0.3415, 0.4557, 0.8565], ["Mg", 0.8861, 0.6523, 0.509], ["O", 0.5616, 0.968, 0.5194], ["Mg", 0.7808, 0.4491, 0.3256], ["O", 0.1857, 0.5634, 0.4552], ["O", 0.1413, 0.9386, 0.6222], ["O", 0.6892, 0.9064, 0.827], ["Sc", 0.7392, 0.1431, 0.4245], ["Sc", 0.8296, 0.027, 0.6545], ["O", 0.8797, 0.949, 0.2931], ["Mg", 0.3648, 0.6607, 0.6115], ["O", 0.3936, 0.8663, 0.8689], ["O", 0.6939, 0.6291, 0.8287], ["O", 0.4488, 0.1594, 0.6935], ["O", 0.6425, 0.1531, 0.8356], ["O", 0.2147, 0.1488, 0.7051], ["O", 0.1425, 0.7221, 0.3923], ["O", 0.6937, 0.5143, 0.5103], ["O", 0.3385, 0.8928, 0.661], ["O", 0.8294, 0.874, 0.6264], ["Mg", 0.7216, 0.1141, 0.5396], ["Mg", 0.5639, 0.8029, 0.702], ["Sc", 0.8096, 0.3221, 0.8352], ["Mg", 0.8233, 0.7447, 0.775], ["O", 0.2965, 0.7539, 0.5651], ["O", 0.9472, 0.0116, 0.4029], ["O", 0.6723, 0.7321, 0.7262], ["O", 0.3735, 0.0252, 0.5537], ["O", 0.847, 0.0951, 0.4793], ["O", 0.9347, 0.238, 0.2565], ["O", 0.3436, 0.3921, 0.6686], ["O", 0.1401, 0.7357, 0.8872], ["Sc", 0.4667, 0.9404, 0.5909], ["Mg", 0.8271, 0.297, 0.6219], ["O", 0.6096, 0.6138, 0.619], ["O", 0.4531, 0.6421, 0.4383], ["O", 0.9147, 0.4442, 0.7632], ["Sc", 0.0152, 0.2217, 0.4215], ["O", 0.3998, 0.4775, 0.3307], ["O", 0.9505, 0.4347, 0.575], ["Mg", 0.0423, 0.7118, 0.744], ["O", 0.5807, 0.4432, 0.7196], ["O", 0.9793, 0.3545, 0.668], ["O", 0.8152, 0.5082, 0.4034], ["O", 0.2164, 0.021, 0.8623], ["O", 0.4775, 0.0021, 0.7584], ["O", 0.8583, 0.7559, 0.4545], ["Mg", 0.0855, 0.3981, 0.5986], ["O", 0.7004, 0.7594, 0.3607], ["Mg", 0.1432, 0.2769, 0.6906], ["O", 0.9376, 0.343, 0.4141], ["Mg", 0.4379, 0.2075, 0.5457], ["O", 0.1442, 0.9252, 0.329], ["O", 0.6981, 0.2453, 0.7194], ["O", 0.4077, 0.4399, 0.5099], ["O", 0.4955, 0.3283, 0.6027], ["O", 0.743, 0.2997, 0.2748], ["Sc", 0.5662, 0.5789, 0.4804], ["Mg", 0.5045, 0.555, 0.6888], ["Mg", 0.3212, 0.5787, 0.7604], ["O", 0.1329, 0.9039, 0.7406], ["O", 0.2806, 0.0123, 0.4525], ["Mg", 0.7829, 0.9555, 0.3585], ["O", 0.4661, 0.7781, 0.7752], ["Sc", 0.5448, 0.1778, 0.2972], ["Sc", 0.5456, 0.9467, 0.8238], ["O", 0.4481, 0.533, 0.7901], ["Mg", 0.9219, 0.5564, 0.618], ["Mg", 0.2505, 0.6951, 0.8427], ["O", 0.6854, 0.5427, 0.3063], ["O", 0.4471, 0.385, 0.8814], ["Mg", 0.5972, 0.0685, 0.6955], ["O", 0.9731, 0.5178, 0.3224], ["O", 0.6625, 0.7818, 0.5063], ["O", 0.0754, 0.6468, 0.6618], ["Sc", 0.5372, 0.8261, 0.4668], ["O", 0.9982, 0.984, 0.5287], ["Mg", 0.6584, 0.4935, 0.5898], ["Sc", 0.1967, 0.0002, 0.5249], ["Mg", 0.5873, 0.2611, 0.6446], ["O", 0.9648, 0.108, 0.7072], ["O", 0.2432, 0.5347, 0.8444], ["Mg", 0.3381, 0.2778, 0.4598], ["O", 0.8201, 0.1383, 0.3517], ["O", 0.9804, 0.38, 0.8787], ["Mg", 0.2379, 0.9081, 0.3882], ["O", 0.6067, 0.3006, 0.3615], ["O", 0.1771, 0.1736, 0.2822], ["O", 0.9024, 0.7378, 0.3289], ["Sc", 0.5106, 0.3974, 0.3334], ["Mg", 0.434, 0.9993, 0.4798], ["Sc", 0.0094, 0.1571, 0.5489], ["O", 0.8672, 0.6725, 0.5908], ["O", 0.1252, 0.2555, 0.6084], ["Mg", 0.2491, 0.3222, 0.3544], ["Mg", 0.9929, 0.5424, 0.4042], ["Mg", 0.9686, 0.8591, 0.5896], ["Mg", 0.0787, 0.5145, 0.7167], ["Mg", 0.6582, 0.7781, 0.5864], ["O", 0.3936, 0.0337, 0.3421], ["O", 0.3487, 0.2402, 0.3771], ["O", 0.8573, 0.1443, 0.5916], ["O", 0.425, 0.2561, 0.7915], ["Sc", 0.5574, 0.4543, 0.8041], ["O", 0.5856, 0.0331, 0.2887], ["Mg", 0.286, 0.6814, 0.3977], ["O", 0.5483, 0.8367, 0.6194], ["O", 0.1978, 0.2841, 0.8454], ["O", 0.1045, 0.8033, 0.5338], ["O", 0.5565, 0.0845, 0.4186], ["O", 0.4118, 0.7535, 0.3422], ["Sc", 0.833, 0.024, 0.7827], ["Sc", 0.2531, 0.4635, 0.4881], ["Sc", 0.5488, 0.1908, 0.7783], ["Mg", 0.7591, 0.1398, 0.2788], ["Mg", 0.9904, 0.9194, 0.3464], ["O", 0.4918, 0.2573, 0.4723], ["O", 0.5829, 0.7087, 0.2684], ["O", 0.6938, 0.3975, 0.8042], ["H", 0.5189, 0.6528, 0.2435], ["H", 0.9681, 0.2831, 0.2231], ["H", 0.227, 0.2181, 0.2509], ["H", 0.7772, 0.334, 0.2394], ["H", 0.0636, 0.7176, 0.867], ["H", 0.0297, 0.4657, 0.8913], ["H", 0.4996, 0.4024, 0.913], ["H", 0.8736, 0.4633, 0.9204]]}, "definitions": "The barrier for holes is the channel's valence edge less the insulator's, and that for electrons is the insulator's conduction edge less the channel's. By our own rule, the glass's valence edge passes over one filled level for every 20 anions, which in oxides usually puts it 0.2 to 0.7 eV under the highest, and with nitrogen can put it further. Its conduction edge passes over up to as many empty levels that are spread over fewer than ten atoms.", "run_times": ["r²SCAN and HSE06 on the channel in our DFT code, 2 runs (3 to 12 atoms): 17 to 235 s each on 16 vCPUs (AMD EPYC, Intel Xeon).", "melt, quench and vibrations of the glass with PET-MAD, 6 runs (121 atoms): 1,260 to 1,463 s each on 4 vCPUs (Intel Xeon).", "r²SCAN relaxation of the glass in our DFT code, 6 runs (121 atoms): 121 to 938 s each on 16 vCPUs (AMD EPYC).", "levels of the glass in our DFT code, once with HSE06 and twice with dielectric-dependent PBE0, 6 runs (121 atoms): 305 to 726 s each on 16 vCPUs (AMD EPYC, Intel Xeon).", "melt and quench of the film with PET-MAD, 16 runs (177 atoms): 2,925 to 3,679 s each on 4 vCPUs (AMD EPYC).", "relaxation of the sheet on the film with PET-MAD and D3, 16 runs (213 atoms): 441 to 1,087 s each on 4 vCPUs (AMD EPYC, Intel Xeon).", "r²SCAN+rVV10 relaxation of the stack in our DFT code, 16 runs (213 atoms): 95 to 365 s each on 16 vCPUs (AMD EPYC, Intel Xeon)."]}